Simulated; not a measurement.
{"formula": "PaOSeCl", "space_group": "R3m", "property": "one free layer's structure and bands, and the energy to peel it off the crystal", "method": {"name": "r²SCAN+rVV10, with HSE06 for the gap that is marked so", "program": "dft", "known_error": "In our tests its exfoliation energies lay within the wide scatter of measurements for three crystals and 35% under the one measurement for a fourth, the gaps of 11 monolayers were on average a fifth narrower than tunnelling spectra give on a substrate (which itself narrows them), and the ionisation energies of three dichalcogenides were within 0.15 eV of the usual values on a substrate, so that with the narrow gaps their affinities came out 0.4 to 0.6 eV too large, while wide-gap BN's ionisation energy was 1.5 eV too small. Those tests were all without HSE06."}, "notes": ["The layer is polar, so its ionisation energies and affinities are for its lower face and then its upper one, by the heights in its structure.", "The layer's other figures leave out spin–orbit coupling.", "The shortest contact between the crystal's layers is Se–Cl.", "The layer was relaxed with about 14 Å of vacuum between its images, keeping its symmetry, and wasn't tested for distortions or unstable vibrations. Its cell is converged to about 0.3% by its stress, with any steps made between relaxations in fixed cells.", "The space group and the ground state are the bulk crystal's, as are the sizes of the errors in the later notes, though their warnings about the method hold for the layer too.", "The remaining notes are on the crystal's structure and ground state.", "Few compounds of Pa have been made, so a missing competing phase is likelier than usual.", "Where empty 5f levels set the gap, that in r²SCAN+rVV10 can be far narrower than a hybrid functional's, and we haven't tested it against measurement.", "With spin–orbit coupling a gap in r²SCAN+rVV10 is usually too narrow, so it needn't be nearer the real one than the gap without."], "caution": "Some of these results are doubtful; see the notes after them.", "values": {"exfoliation_energy_meV_per_Å2": 16.5, "exfoliation_energy_meV_per_atom": 53, "layer_band_gap_eV": 1.48, "layer_gap_is_direct": false, "layer_least_direct_gap_eV": 1.68, "layer_valence_top_at": "Γ", "layer_conduction_bottom_at": "K", "layer_band_gap_hse06_eV": 2.18, "layer_band_gap_with_spin_orbit_eV": 1.15, "layer_ionisation_energy_eV": [6.77, 6.7], "layer_electron_affinity_eV": [5.29, 5.22], "layer_step_in_vacuum_level_eV": 0.08, "layer_magnetic_order": "none", "layer_thickness_between_outermost_nuclei_Å": 3.83, "layer_strain_when_freed_percent": 0.0, "layer_spacing_in_the_crystal_Å": 6.83, "shortest_contact_between_layers_Å": 3.73}, "structure": {"free_layer": {"layer_group_in_its_standard_setting": "p3m1", "cell": {"a": 3.835, "b": 3.835, "gamma": 120.0}, "columns": ["element", "x", "y", "height_Å"], "atoms": [["Pa", 0.3333, 0.6667, 0.076], ["O", 0.6667, 0.3333, -0.107], ["Se", 0.0, 0.0, 1.916], ["Cl", 0.0, 0.0, -1.916]], "relaxed_in": "r²SCAN+rVV10"}, "bulk_crystal": {"cell": {"a": 3.835, "c": 20.481}, "sites": [["Pa", "3a", 0, 0, 0], ["O", "3a", 0, 0, 0.3242], ["Se", "3a", 0, 0, 0.7564], ["Cl", "3a", 0, 0, 0.5693]], "relaxed_in": "r²SCAN+rVV10", "starting_structure": "a calculated one from the Alexandria database"}}, "ground_state": {"method": "r²SCAN+rVV10", "program": "dft", "energy_above_hull_meV_per_atom": 0, "magnetic_order": "none"}, "notes_on_the_results": {"notes": ["Where the edges lie is less sure than the gap, since other valleys may come close.", "In HSE06, by the DFT code, at the same positions and without spin–orbit coupling or a dipole correction, the layer's gap is 2.18 eV, indirect by 0.26 eV. Spin–orbit coupling, which is left out, may narrow this gap, as it does those of UO₃'s forms by 0.4 to 1.0 eV (Wei et al., 2025). Without it, HSE06's gaps for four of those are 0.3 to 1.3 eV wider than the measured ones. The crystal's gap in HSE06 is 2.16 eV.", "In the DFT code's r²SCAN+rVV10, with no dipole correction, the layer's gap is 1.15 eV with spin–orbit coupling and 1.48 eV without."]}, "run_times": {"this_property": ["r²SCAN+rVV10 single point, 7 runs (4 atoms): from 8 s to 14 s (both of those: 144 k-points) on 4 vCPUs (Intel Xeon), summing to 74 s.", "r²SCAN+rVV10 relaxation in a fixed cell, 2 runs (4 atoms, 36 k-points, cell with vacuum): 11 s (4 steps) and 11 s (5 steps) on 4 vCPUs (Intel Xeon).", "r²SCAN+rVV10 single point with band energies, 4 runs (4 atoms, 36 k-points, cell with vacuum): from 13 s to 24 s (both of those: bands at 39 k-points) on 4 vCPUs (Intel Xeon), summing to 72 s.", "HSE06 single point with band energies, 2 runs (4 atoms): 70 s (98 k-points, bands at 4 k-points, cell with vacuum) and 70 s (196 k-points, bands at 3 k-points) on 16 vCPUs (Intel Xeon).", "r²SCAN+rVV10+SOC single point with band energies (4 atoms, 36 k-points, bands at 11 k-points, cell with vacuum): 22 s on 4 vCPUs (Intel Xeon).", "r²SCAN+rVV10+SOC single point with band energies (4 atoms, 36 k-points, with a search for the band edges over many further k-points, cell with vacuum): 7 s on 16 vCPUs (Intel Xeon).", "Together these used 52 vCPU-minutes."]}}